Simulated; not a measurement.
{"formula": "RbBa2CrBr8", "space_group": "P2/m", "property": "electric field gradients and quadrupole couplings", "method": {"name": "r²SCAN+U+rVV10 (U = 1 eV on Cr)", "program": "dft", "known_error": "In our tests on 74 crystals, none a known magnet or with a U, 83 quadrupole couplings lay typically 10% from the measured ones, but small ones can be far off, and in four salts with nearly degenerate d orbitals Fe's Mössbauer splittings were mostly 1.6 to 3 times too large."}, "notes": ["The gradients are for atoms at rest. Vzz is the tensor's principal value of largest size. A coupling is the size of eQVzz/h, for the isotope's tabulated quadrupole moment Q (Stone, IAEA, INDC(NDS)-0833, 2021). A site's number counts its element's sites in the structure's order.", "The gradients are those of the magnetic state, whose order, uneven filling of the orbitals or slight distortion can give a site a gradient or an asymmetry that the structure's symmetry forbids. Where it makes a site's atoms differ, the largest is given. An NQR line leaves out the hyperfine field of that order, which would split it.", "The remaining notes are on the crystal's structure and ground state.", "In our tests on five chlorides and bromides, the gap in r²SCAN with a U was up to 1.5 eV too narrow.", "r²SCAN+U+rVV10 can choose the wrong magnetic order, or give one to a crystal that really has none."], "values": {"sites": {"Rb": {"Vzz_1e21_V_per_m2": 1.79, "asymmetry": 0.17, "isotope": "87Rb", "quadrupole_coupling_size_MHz": 5.77, "highest_NQR_line_MHz": 2.9}, "Ba": {"Vzz_1e21_V_per_m2": -7.27, "asymmetry": 0.57, "isotope": "137Ba", "quadrupole_coupling_size_MHz": 41.5, "highest_NQR_line_MHz": 21.8}, "Cr": {"Vzz_1e21_V_per_m2": 1.56, "asymmetry": 0.1, "isotope": "53Cr", "quadrupole_coupling_size_MHz": 5.67, "highest_NQR_line_MHz": 2.84}, "Br1": {"Vzz_1e21_V_per_m2": 22.3, "asymmetry": 0.55, "Vzz_axis": "towards a neighbouring Cr", "isotope": "79Br", "quadrupole_coupling_size_MHz": 167, "highest_NQR_line_MHz": 87.6}, "Br2": {"Vzz_1e21_V_per_m2": -3.68, "asymmetry": 0.2, "Vzz_axis": "along a", "isotope": "79Br", "quadrupole_coupling_size_MHz": 27.4, "highest_NQR_line_MHz": 13.8}, "Br3": {"Vzz_1e21_V_per_m2": 21.0, "asymmetry": 0.12, "Vzz_axis": "towards a neighbouring Cr", "isotope": "79Br", "quadrupole_coupling_size_MHz": 156, "highest_NQR_line_MHz": 78.4}}}, "structure": {"cell": {"a": 7.246, "b": 6.939, "c": 9.085, "beta": 113.18}, "sites": [["Rb", "1a", 0, 0, 0], ["Ba", "2n", 0.4461, 0.5, 0.7232], ["Cr", "1g", 0.5, 0, 0.5], ["Br", "2m", 0.4505, 0, 0.7637], ["Br", "2n", 0.2036, 0.5, 0.9382], ["Br", "4o", 0.2299, 0.2487, 0.3866]], "relaxed_in": "r²SCAN+U+rVV10 (U = 1 eV on Cr)", "starting_structure": "a calculated one from the Alexandria database"}, "ground_state": {"method": "r²SCAN+U+rVV10", "program": "dft", "energy_above_hull_meV_per_atom": 62, "magnetic_order": "antiferromagnetic"}, "notes_on_the_results": {"notes": ["By Löwdin's projections, Br1's p orbital along the axis of Vzz holds 1.70 electrons, and the two across it 1.88 each on average; Br2's p orbital along the axis of Vzz holds 1.83 electrons, and the two across it 1.84 each on average; Br3's p orbital along the axis of Vzz holds 1.69 electrons, and the two across it 1.86 each on average. These counts move charge from anions to cations, so they compare only between sites with like neighbours, and to about 0.03 electron. In our tests an imbalance of under 0.2 electron followed the gradient poorly.", "The remaining notes are on the crystal's structure and ground state.", "The crystal's relaxation began in space group P-1 with 12 atoms in the primitive cell, and ended within 0.03 Å of the higher symmetry of space group P2/m."]}, "run_times": {"this_property": ["r²SCAN+U+rVV10 single point with electric field gradients (24 atoms, 48 k-points, spin-polarised): 81 s on 16 vCPUs (Intel Xeon).", "r²SCAN+U+rVV10 single point (24 atoms, 48 k-points, spin-polarised): 1.9 min on 16 vCPUs (Intel Xeon).", "Together these used 51 vCPU-minutes."]}}